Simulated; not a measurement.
{"material": "amorphous Ta₅₆Nb₃₀Ge₁₄ oxide", "nominal_atomic_percent": {"Ge": 4.08, "Nb": 8.75, "O": 70.85, "Ta": 16.33}, "how_its_cells_were_made": "The learned potential PET-MAD-S 1.6 cooled 6 melts of about 101 atoms (starting temperature 4100 to 4500 K) at 90 to 98 K/ps, with its pressure corrected to DFT's, to 45% of their starting temperature, and then to 300 K in a few ps. VASP, in r²SCAN+rVV10 without spin, then relaxed each glass's atoms and volume at 0 K. Springs kept the hot anions from pairing. So fast a quench leaves more disorder than a real glass has, and the composition may really crystallise or unmix.", "cells": 6, "density": {"method": "The volume that VASP's r²SCAN+rVV10 gave after the learned potential's quench.", "known_error": "It was 4% from the measured density (root mean square) in 45 oxide glasses and dense films.", "g_per_cm3": 6.06}, "thermal_conductivity": {"method": "Calculated by the harmonic theory of Allen and Feldman, in r²SCAN+rVV10 without spin, by our plane-wave PAW DFT code. That relaxed each cell's atoms again at its volume, to 0.003 eV/Å, and found its force constants by perturbation theory, at 500 eV and Γ. They were interpolated to 4×4×4 wavevectors, with the long-ranged forces of the Born charges. A mode's diffusivity sums its couplings to the others by the heat flux, and we gave that sum's delta function a Gaussian's standard deviation of 1.1 meV, which is four spacings of the lower half of the modes. The modes have Bose–Einstein statistics, and the structure is frozen at every temperature. Anharmonicity, the long free paths of sound waves, any electrons' heat and a film's interfaces are left out.", "known_error": "It usually reads low, and it failed its check on films. For about 55 bulk oxide glasses at room temperature, it gave a median 0.8 of the measured value, and 0.65 to 1.1 for eight in ten. About a quarter of those were measured as diffusivities, which we multiplied by our own heat capacities. For 19 oxide and nitride films the median was 0.8 too, but that range was 0.5 to 1.6, and it predicted the changes between one laboratory's films no better than assuming none. In–Zn and In–Ga–Zn oxides read 0.45 to 0.75, and no oxide of Hf or Zr could be checked. Other temperatures are nearly unchecked, and the cold values can be much lower still, as Si₃N₄'s was at 100 K.", "numerical_tests": "In tests on three to fourteen oxide cells each, other k-points, a higher cutoff or HSE06 moved the value at 300 K by under 2%. Twice the atoms moved Al₂O₃'s by 2%, and SiO₂'s by −1 ± 8%. VASP's force constants, with our own sum, agreed within 3% in two cells.", "cautions": ["Some of these results are doubtful; see the notes after them."], "at_300_k_w_per_m_k": 0.707, "its_standard_error_over_the_cells": 0.02, "by_cell_at_300_k_w_per_m_k": {"1": 0.762, "2": 0.749, "3": 0.645, "4": 0.666, "5": 0.687, "6": 0.731}, "thermal_diffusivity_at_300_k_mm2_per_s": 0.331, "by_temperature_w_per_m_k": {"100 K": 0.377, "150 K": 0.506, "200 K": 0.595, "250 K": 0.659, "300 K": 0.707, "400 K": 0.769, "500 K": 0.807, "600 K": 0.83}, "notes_on_the_results": {"cautions": ["In cells 1, 2 and 6, some interpolated modes away from Γ are imaginary, and are left out."]}}, "minimum_thermal_conductivity": {"method": "Cahill and Pohl's formula, for comparison, with the speeds of sound from Voigt's averages of VASP's r²SCAN+rVV10 elastic constants. For those a learned potential proposed how the ions follow a strain.", "known_error": "For about 75 oxides and nitrides, the value at 300 K was a median 1.0 times the measured one, and 0.7 to 1.6 for eight in ten. Such cells' Young's moduli average about a fifth under the measured ones, so the speeds are probably a tenth low.", "longitudinal_and_transverse_speeds_km_per_s": [4.11, 2.35], "at_300_k_w_per_m_k": 0.78, "at_high_temperature_w_per_m_k": 0.83}, "thermodynamics": {"method": "Our harmonic sums over the same r²SCAN+rVV10 modes of our DFT code, at constant volume.", "known_error": "They weren't checked against measurements. They leave out anharmonicity, expansion, the glass transition and the configurational entropy.", "heat_capacity_j_per_g_k": {"100 K": 0.151, "150 K": 0.223, "200 K": 0.278, "250 K": 0.32, "300 K": 0.352, "400 K": 0.395, "500 K": 0.42, "600 K": 0.436}, "vibrational_entropy_at_300_k_j_per_k_and_mole_of_atoms": 19.9, "zero_point_energy_mev_per_atom": 72.7}, "vibrations": {"method": "Our sums over the same harmonic r²SCAN+rVV10 modes and Allen–Feldman diffusivities of our DFT code, with the cells pooled. A participation ratio is 1 where all atoms share a mode's energy equally.", "known_error": "They weren't checked against measurements. In four cells of various glasses, VASP's wavenumbers agreed within about 5 cm⁻¹ (root mean square). So small a cell describes the lowest band poorly, and overstates a localised mode's participation ratio.", "columns": ["per cent of the modes", "their mean diffusivity in mm²/s", "per cent of the conductivity at 300 K", "their mean participation ratio at Γ", "per cent of the infrared intensity at Γ, by the Born charges of every cell"], "by_wavenumber_per_cm": {"0 to 100": [10.1, 0.564, 23.3, 0.27, 0.8], "100 to 200": [17.5, 0.379, 26.2, 0.38, 5.0], "200 to 300": [17.0, 0.331, 20.6, 0.42, 13.1], "300 to 400": [14.2, 0.274, 12.8, 0.37, 11.1], "400 to 500": [11.9, 0.184, 6.3, 0.26, 11.2], "500 to 600": [7.3, 0.169, 2.9, 0.17, 16.3], "600 to 700": [7.1, 0.255, 3.5, 0.18, 23.4], "700 to 800": [5.4, 0.211, 1.8, 0.18, 12.1], "800 to 900": [4.0, 0.35, 1.7, 0.23, 4.4], "900 to 1000": [4.8, 0.206, 0.9, 0.15, 2.4], "1000 to 1100": [0.7, 0.051, 0.0, 0.09, 0.2]}}, "dielectric_response": {"method": "Perturbation theory in r²SCAN+rVV10 by our DFT code, on a shifted 2×2×2 mesh, with the ions' part from the harmonic modes at Γ. One soft mode can dominate that part in a cell, so these are medians over every cell.", "known_error": "These weren't themselves checked against measurements. In 356 oxide cells both constants were a median 2% above those of a method in VASP, whose static constant erred by about 25% against measured oxides. That one was 1.6 to 1.8 times too high for five of nine films with much La or Zr, and only 0.4 to 0.6 of the four highest measured constants, those of Nb₂O₅, SrTa₂O₆, LaLuO₃ and a bismuth borate.", "electronic_dielectric_constant": 4.25, "static_dielectric_constant": 19.8, "mean_born_charges_e": {"Ge": 4.01, "Nb": 6.12, "O": -2.46, "Ta": 6.27}}, "run_times": ["r²SCAN+rVV10 relaxation, perturbation theory with a field and Allen–Feldman sums in our DFT code, 6 runs (96 to 103 atoms): 559 to 688 s each on 16 vCPUs (AMD EPYC)."]}